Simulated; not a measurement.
{"formula": "Ti6FeNi5", "space_group": "P2/m", "property": "orbital make-up of the electronic states", "method": {"name": "r²SCAN, with Löwdin's projections of the states", "program": "our DFT code", "known_error": "In our tests on 61 crystals, our DFT code and VASP agreed within 0.05 eV on a centre and 1 point on a share nine times in ten, but another choice of orbitals often changes a share by 10 to 60% of itself, and typically moves a centre by 0.1 eV, or by 0.3 for an early metal's d and 0.7 for a metal's p."}, "notes": ["Our DFT code projects the states on free atoms' orbitals, made orthogonal by Löwdin's method, and our own script averages over energy, so counts and shares are approximate.", "A shell's centre is the mean energy of the middle 80% of its filled states, over all its element's atoms, and its marks are the means around their 10% and 90% points. Its count includes its share of the bonds, so a formally empty shell has one too.", "Energies are from the Fermi level, and states are counted down to −12 eV, or −17 for Ti 3d. A shell may have gaps between its marks, so its centre is a mean and needn't be a level. Weight in a distant band can pull a mark far out, and the centre too.", "Densities of states are of both spins, and are converged to about 5%, except beside narrow peaks and in dips. Those at the Fermi level are averaged over about 0.1 eV, so beside a steep edge they take in its tail.", "The rest of the states lies in shells that aren't named, such as most elements' outer s, or in no orbital, as between the atoms. Most metals' empty p shells aren't projected on, so their neighbours' counts and shares take in part of that weight.", "The remaining notes are on the crystal's structure and ground state.", "r²SCAN puts the magnetic metals Cr, Fe and Co too low in energy beside many of their compounds, so one that has been made can seem unstable, most of all where that element is among its competing phases.", "r²SCAN can give a metal moments that are too large, or that the real one lacks, and can choose the wrong order."], "caution": "The crystal's structure or ground state is in some doubt; see the notes after the results.", "values": {"filled_shells": {"Ti 3d": {"electrons_per_atom": 2.9, "centre_eV": -2.21, "lower_mark_eV": -4.1, "upper_mark_eV": -0.3}, "Fe 3d": {"electrons_per_atom": 6.9, "centre_eV": -2.01, "lower_mark_eV": -3.5, "upper_mark_eV": -0.8}, "Ni 3d": {"electrons_per_atom": 8.8, "centre_eV": -2.52, "lower_mark_eV": -3.6, "upper_mark_eV": -1.2}}, "states_at_the_fermi_level_per_eV_per_atom": 0.93, "mean_states_per_eV_per_atom_in_ranges_from_the_fermi_level": {"−1.5 to 0 eV": 0.88, "−0.3 to 0 eV": 0.98, "0 to 0.3 eV": 0.98, "0 to 1.5 eV": 1.14}, "shares_at_the_fermi_level_percent": {"Ti 3d": 56, "Ni 3d": 26, "Fe 3d": 5, "the rest": 13}, "states_at_the_fermi_level_per_eV_per_atom_of_its_element": {"Ti 3d": 1.04, "Fe 3d": 0.56, "Ni 3d": 0.57}}, "structure": {"cell": {"a": 4.36, "b": 5.838, "c": 6.591, "beta": 107.38}, "sites": [["Ti", "2i", 0, 0.2482, 0], ["Ti", "4o", 0.3593, 0.2484, 0.662], ["Fe", "1d", 0.5, 0, 0], ["Ni", "1e", 0.5, 0.5, 0], ["Ni", "2m", 0.1026, 0, 0.3236], ["Ni", "2n", 0.0994, 0.5, 0.3205]], "relaxed_in": "r²SCAN", "starting_structure": "a calculated one from the Alexandria database"}, "ground_state": {"method": "r²SCAN", "program": "our DFT code", "energy_above_hull_meV_per_atom": 50, "magnetic_order": "ferrimagnetic", "kind_of_order_is_decided_in_this_method": false}, "notes_on_the_results": {"notes": ["Within 1.5 eV of the Fermi level the density of states, per eV and atom and averaged over about 0.1 eV, is highest (1.32) at +0.90 eV. Within 1.5 eV of the Fermi level it is lowest (0.77) at −0.75 eV.", "The remaining notes are on the crystal's structure and ground state.", "The magnetic order is undecided, since the lowest states are too close to rank with confidence."]}, "run_times": {"this_property": ["Our DFT code, r²SCAN single point with density of states, 2 runs (12 atoms, 1,936-point k-mesh for the density of states, spin-polarised): 4.3 min (324 k-points) and 11 min (1,053 k-points) on 16 vCPUs (Intel Xeon)."]}}